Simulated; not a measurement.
{"material": "amorphous Hf₇₆Al₂₄ oxynitride with 50% N", "nominal_atomic_percent": {"Al": 9.58, "Hf": 30.35, "N": 30.03, "O": 30.03}, "how_its_cells_were_made": "The learned potential PET-MAD-S 1.6 cooled 6 melts of about 98 atoms (starting temperature 4300 to 4500 K) at 95 to 99 K/ps, with its pressure corrected to DFT's, to 45% of their starting temperature, and then to 300 K in a few ps. VASP, in r²SCAN+rVV10 without spin, then relaxed each glass's atoms and volume at 0 K. Springs kept the hot anions from pairing. So fast a quench leaves more disorder than a real glass has, and the composition may really crystallise or unmix.", "cell": "Number 3 of 6. One cell's values scatter about the glass's.", "atoms_in_the_cell": {"Al": 10, "Hf": 30, "N": 30, "O": 30}, "structure": {"method": "A learned potential's quench, last relaxed in r²SCAN+rVV10 by our DFT code.", "cubic_cell_side_angstrom": 10.811, "positions_angstrom": {"Al": [[0.34, 2.12, 10.33], [4.24, 4.04, 5.93], [1.77, 10.04, 0.3], [7.26, 9.14, 4.46], [10.56, 1.04, 7.54], [2.99, 1.92, 2.09], [4.66, 7.01, 3.76], [3.47, 1.1, 6.48], [8.87, 6.74, 2.91], [8.46, 9.63, 7.33]], "Hf": [[10.1, 9.12, 4.03], [7.7, 1.57, 6.18], [1.92, 6.47, 5.46], [3.84, 6.06, 8.04], [7.55, 0.95, 9.48], [9.32, 7.08, 6.4], [4.41, 9.65, 1.0], [4.5, 4.37, 2.8], [10.07, 9.58, 9.81], [5.75, 6.27, 0.68], [3.75, 1.24, 9.72], [2.89, 4.47, 10.76], [7.8, 8.67, 0.99], [1.74, 3.37, 7.81], [5.4, 0.98, 3.9], [4.25, 8.77, 6.11], [6.03, 2.37, 1.03], [8.4, 4.44, 0.64], [8.05, 6.79, 9.24], [5.47, 9.55, 8.79], [9.1, 4.03, 8.05], [0.24, 6.62, 10.15], [0.43, 1.25, 4.6], [9.38, 4.25, 4.68], [6.78, 5.32, 5.78], [0.61, 4.15, 2.19], [1.95, 7.06, 2.3], [2.71, 9.95, 3.59], [9.11, 1.12, 1.47], [2.17, 9.21, 8.35]], "N": [[0.28, 0.33, 0.04], [8.39, 6.13, 4.67], [4.02, 6.3, 2.08], [10.68, 2.61, 8.51], [7.94, 5.78, 7.43], [3.1, 7.88, 4.35], [9.4, 7.79, 10.79], [2.75, 7.62, 7.11], [4.61, 10.4, 2.79], [3.9, 10.33, 7.55], [2.43, 9.05, 1.75], [10.29, 2.92, 0.98], [9.52, 5.18, 9.71], [8.69, 8.95, 5.63], [1.07, 8.48, 9.94], [7.86, 2.5, 0.04], [6.17, 4.38, 1.63], [5.65, 0.46, 10.28], [6.87, 10.51, 7.72], [2.56, 3.66, 1.84], [4.92, 5.29, 4.61], [8.26, 8.68, 2.99], [1.25, 5.77, 0.85], [9.64, 1.33, 5.95], [3.37, 9.8, 9.97], [8.41, 10.47, 0.16], [9.25, 8.2, 8.17], [4.67, 2.34, 2.64], [7.62, 3.48, 5.35], [2.67, 4.79, 6.53]], "O": [[3.89, 10.7, 5.14], [4.45, 2.97, 10.58], [2.97, 0.77, 0.76], [3.44, 2.24, 7.94], [9.24, 0.12, 8.39], [6.58, 8.07, 9.98], [7.74, 2.46, 8.01], [10.28, 4.73, 6.45], [10.67, 7.59, 2.85], [5.75, 8.25, 1.47], [9.46, 4.99, 2.57], [0.25, 7.48, 5.55], [1.46, 5.59, 3.69], [1.99, 2.77, 9.93], [7.72, 6.49, 1.52], [7.22, 1.34, 2.45], [0.83, 10.51, 7.89], [0.08, 3.11, 3.89], [5.8, 8.1, 4.72], [6.92, 0.07, 4.92], [4.24, 5.91, 10.05], [4.58, 2.31, 5.57], [2.05, 1.1, 3.3], [6.96, 5.3, 10.15], [5.25, 7.77, 7.62], [1.97, 5.2, 8.99], [0.98, 10.04, 4.75], [9.98, 0.27, 3.17], [1.68, 1.75, 6.24], [5.24, 4.83, 7.21]]}}, "density": {"method": "The volume that VASP's r²SCAN+rVV10 gave after the learned potential's quench.", "known_error": "It was 4% from the measured density (root mean square) in 45 oxide glasses and dense films.", "g_per_cm3": 8.57}, "thermal_conductivity": {"method": "Calculated by the harmonic theory of Allen and Feldman, in r²SCAN+rVV10 without spin, by our plane-wave PAW DFT code. That relaxed the cell's atoms again at its volume, to 0.003 eV/Å, and found its force constants by perturbation theory, at 500 eV and Γ. They were interpolated to 4×4×4 wavevectors, with the long-ranged forces of the Born charges. A mode's diffusivity sums its couplings to the others by the heat flux, and we gave that sum's delta function a Gaussian's standard deviation of 1.2 meV, which is four spacings of the lower half of the modes. The modes have Bose–Einstein statistics, and the structure is frozen at every temperature. Anharmonicity, the long free paths of sound waves, any electrons' heat and a film's interfaces are left out.", "known_error": "It usually reads low, and it failed its check on films. For about 55 bulk oxide glasses at room temperature, it gave a median 0.8 of the measured value, and 0.65 to 1.1 for eight in ten. About a quarter of those were measured as diffusivities, which we multiplied by our own heat capacities. For 19 oxide and nitride films the median was 0.8 too, but that range was 0.5 to 1.6, and it predicted the changes between one laboratory's films no better than assuming none. In–Zn and In–Ga–Zn oxides read 0.45 to 0.75, and no oxide of Hf or Zr could be checked. Other temperatures are nearly unchecked, and the cold values can be much lower still, as Si₃N₄'s was at 100 K.", "at_300_k_w_per_m_k": 0.753, "along_x_y_and_z_at_300_k_w_per_m_k": [0.688, 0.772, 0.8], "by_temperature_w_per_m_k": {"100 K": 0.358, "150 K": 0.492, "200 K": 0.603, "250 K": 0.689, "300 K": 0.753, "400 K": 0.836, "500 K": 0.884, "600 K": 0.913}}, "dielectric_response": {"method": "Perturbation theory in r²SCAN+rVV10 by our DFT code, on a shifted 2×2×2 mesh, with the ions' part from the harmonic modes at Γ. One soft mode can dominate that part in a cell.", "known_error": "These weren't themselves checked against measurements. In 356 oxide cells both constants were a median 2% above those of a method in VASP, whose static constant erred by about 25% against measured oxides. That one was 1.6 to 1.8 times too high for five of nine films with much La or Zr, and only 0.4 to 0.6 of the four highest measured constants, those of Nb₂O₅, SrTa₂O₆, LaLuO₃ and a bismuth borate.", "electronic_dielectric_constant": 5.42, "static_dielectric_constant": 22.1, "mean_born_charges_e": {"Al": 2.9, "Hf": 4.73, "N": -3.14, "O": -2.56}}, "run_times": ["r²SCAN+rVV10 relaxation, perturbation theory with a field and Allen–Feldman sums in our DFT code (100 atoms): 693 s on 16 vCPUs (AMD EPYC)."]}